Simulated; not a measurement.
{"material": "Pt₃Zn on AlGaN₂(0001)", "family": "contacts to nitride semiconductors", "design": {"semiconductor": "AlGaN2", "face": "(0001)", "contact": "Pt3Zn"}, "name": "Pt₃Zn on AlGaN₂(0001)", "semiconductor": "AlGaN2", "semiconductor_face": "(0001)", "contact": "Pt3Zn", "contact_structure": "relaxed from COD 1522607", "contact_space_group": "Pm-3m", "spin": "none, so any magnetic order is left out", "terminating_element": null, "segregated_element": null, "method": "Periodic cells of alternating semiconductor and contact, each with two interfaces and its own orientation of the contact, which takes the strain. The learned potential PET-MAD chose each cell's endings and arrangement. Our DFT code then relaxed all but the semiconductor's middle in r²SCAN (PAW, 480 eV). A barrier joins r²SCAN's Fermi level to the bulk's HSE06 band edges through the electrostatic potential in that middle, with spin–orbit coupling in the valence edge. It is the named face's, and the interface energy is the mean of that face's and the opposite one's. The interface energy is against the bulk semiconductor and the strained contact, whose strain energy is the learned potential's, at the chemical potentials given, which are in the middle of any range that is left free, and against the pure element for any added atoms. That with no reservoir has each cell at the potentials that favour it least, of those that the two crystals allow with the difference between the two mixed elements held as given. A relaxation has settled once its forces are under 0.12 eV/Å and the next step promises under 0.03 eV, or once they are under 0.35 eV/Å and two steps have gained under 0.03 eV.", "check_against_measurements": {"summary": "This method failed its comparison with measurements on such contacts. Against published electron barriers of 13 contacts on GaN and AlN, it was 1.16 eV off (root mean square), though studies of n-type and p-type layers differ by more than that among themselves. Within one study, the difference between two contacts was 1.00 eV off, which is worse than the 0.42 eV of predicting none. AlGaN₂, BN, most compounds and interface energies are unchecked. That comparison came before the search was made to favour stoichiometric faces, and a rerun of most of its cases was still worse than predicting none. The calculated gaps of GaN and AlN are 3.15 and 5.61 eV, against a measured 3.43 (Liu et al., MRS Proceedings) and 6.02 (Physical Review B 82, 075208, 2010). So these values are this method's, and aren't known to be a real contact's.", "properties": {}}, "notes": ["across this face the ordered alloy is a stack of pure planes, and each face is tried with only three of its four endings, so which parent compound's layer the contact meets, and a surplus of up to a plane, needn't be a preference", "on this polar face the barrier is rough, as the potential's slope in the semiconductor's middle is followed in a straight line to the face", "every interface is clean and at 0 K; the search lets the outer 3 to 4 Å of each crystal mix, which for a reactive metal can take up most or all of the contact, as that may be only 11 Å thick", "the search is short and can miss the lowest arrangement, and the barriers have no image lowering or band bending", "the k-mesh is shifted to leave out the zone's centre, so states at a band's very edge aren't sampled; a negative barrier means that the Fermi level lies in the band, and its size is rough", "VASP supplied the band edges' small steps from the k-mesh to the true extrema, and the spin–orbit shift", "the two mixed elements' chemical potentials differ as the energies of formation of AlN and GaN do, or as nearly as the contact allows", "in choosing the cells, any more or less N than a stoichiometric face has was priced at whichever end of the semiconductor's range of chemical potentials favours it least", "AlGaN₂ is an ordered crystal, which stands for the alloy with equal parts", "the search could add or remove outer atoms, so the element that meets the contact needn't be the one that usually ends this face"], "electron_barrier_eV": 2.3, "hole_barrier_eV": 1.89, "hse06_band_gap_eV": 4.18, "interface_energy_J_per_m2": 0.93, "interface_energy_with_no_reservoir_J_per_m2": 1.33, "values_are": "means over the cells", "cells_without_a_result": 0, "barrier_standard_error_eV": 0.19, "barrier_standard_error_is": "from the 0.27 eV by which such a contact's cells usually scatter", "chemical_potentials_against_the_elements_eV": {"Al": -2.6, "Ga": -0.65, "N": -0.65, "Pt": -0.24, "Zn": -0.73}, "cells": [{"contact_face": "(111)", "contact_strains_percent": [-1.1, -1.1], "area_angstrom2": 25.7, "formula": "Al12Ga14N24Pt18Zn6", "electron_barrier_eV": 2.25, "hole_barrier_eV": 1.93, "interface_energy_J_per_m2": 0.71, "rough_electron_barrier_at_the_opposite_face_eV": 2.77, "k_mesh": [6, 6, 1], "largest_force_eV_per_angstrom": 0.043, "relaxation_settled": true, "thickest_mixed_layer_angstrom": 0.0, "contact_atoms": 24, "contact_atoms_over_3.6_angstrom_from_the_semiconductors": 17, "structure_from_the_learned_potential": {"lattice_angstrom": [[0.0, 5.448, 0.0], [-4.718, -2.724, 0.0], [-0.005, -1.829, 36.158]], "species": ["Zn", "Pt", "Pt", "Pt", "Zn", "Pt", "Pt", "Pt", "Ga", "Ga", "N", "N", "N", "Al", "Al", "Al", "N", "N", "N", "Ga", "Ga", "Ga", "N", "N", "N", "Al", "Al", "Al", "N", "N", "N", "Ga", "Ga", "Ga", "N", "N", "N", "Al", "Al", "Al", "N", "N", "N", "Ga", "Ga", "Ga", "N", "N", "N", "Al", "Al", "Al", "N", "N", "N", "Ga", "Ga", "Ga", "Pt", "Pt", "Pt", "Zn", "Pt", "Pt", "Pt", "Zn", "Zn", "Pt", "Pt", "Pt", "Zn", "Pt", "Pt", "Pt"], "cartesian_positions_angstrom": [[-1.572, -0.904, -14.036], [-1.569, 1.811, -14.053], [-3.927, -2.262, -14.052], [-3.94, 0.456, -14.048], [-3.147, 1.818, -11.85], [-0.794, 3.17, -11.672], [-0.779, 0.45, -11.673], [-3.149, -0.898, -11.673], [-1.574, -0.908, -9.772], [-0.002, 1.813, -9.774], [-1.572, 4.539, -7.899], [0.001, 1.815, -7.902], [-3.145, 1.815, -7.835], [-4.664, 2.691, -7.315], [-1.627, 2.693, -7.315], [-3.143, 0.061, -7.315], [-3.146, -0.015, -5.423], [-0.014, 0.009, -5.423], [-1.56, 2.732, -5.422], [-4.719, -0.907, -4.752], [-1.573, 4.541, -4.752], [-3.146, 1.817, -4.779], [-4.718, -0.908, -2.798], [-1.573, 4.54, -2.798], [-3.145, 1.816, -2.798], [-3.145, 0.0, -2.226], [0.0, 0.0, -2.226], [-1.573, 2.724, -2.226], [-3.145, 0.0, -0.334], [0.0, 0.0, -0.334], [-1.573, 2.724, -0.334], [-4.718, -0.908, 0.334], [-1.573, 4.54, 0.334], [-3.145, 1.816, 0.334], [-4.718, -0.908, 2.3], [-1.573, 4.54, 2.3], [-3.145, 1.816, 2.3], [-3.145, 0.0, 2.872], [0.0, 0.0, 2.872], [-1.573, 2.724, 2.872], [-3.147, 0.001, 4.768], [-0.001, 0.001, 4.763], [-1.574, 2.725, 4.771], [-4.718, -0.911, 5.431], [-1.571, 4.544, 5.431], [-3.151, 1.818, 5.431], [-3.154, 1.819, 7.394], [-1.567, -0.901, 7.394], [-4.716, -0.916, 7.394], [-1.573, 2.725, 7.944], [-3.146, 0.001, 7.96], [-0.0, 0.001, 7.994], [-1.574, 2.725, 9.823], [-3.147, 0.001, 9.851], [-4.72, -2.723, 9.927], [-1.6, 4.517, 10.555], [-3.112, 1.807, 10.556], [-0.008, 1.852, 10.556], [-2.266, 4.12, 12.95], [-2.454, 1.415, 12.952], [-0.02, 2.607, 12.955], [-0.006, -0.005, 13.091], [-3.972, 1.324, 15.308], [-1.582, 0.032, 15.307], [-3.895, -1.393, 15.311], [-1.577, 2.713, 15.258], [-3.15, -0.012, 17.56], [-3.15, 2.712, 17.574], [-0.792, 1.347, 17.574], [-0.79, 4.071, 17.575], [-0.005, 5.436, 19.846], [-0.004, 2.706, 19.826], [-2.362, 4.075, 19.826], [-2.369, 1.348, 19.826]]}, "structure_relaxed_in_r2scan": {"lattice_angstrom": [[0.0, 5.448, 0.0], [-4.718, -2.724, 0.0], [0.018, -1.803, 36.137]], "species": ["Zn", "Pt", "Pt", "Pt", "Zn", "Pt", "Pt", "Pt", "Ga", "Ga", "N", "N", "N", "Al", "Al", "Al", "N", "N", "N", "Ga", "Ga", "Ga", "N", "N", "N", "Al", "Al", "Al", "N", "N", "N", "Ga", "Ga", "Ga", "N", "N", "N", "Al", "Al", "Al", "N", "N", "N", "Ga", "Ga", "Ga", "N", "N", "N", "Al", "Al", "Al", "N", "N", "N", "Ga", "Ga", "Ga", "Pt", "Pt", "Pt", "Zn", "Pt", "Pt", "Pt", "Zn", "Zn", "Pt", "Pt", "Pt", "Zn", "Pt", "Pt", "Pt"], "cartesian_positions_angstrom": [[-1.569, -0.901, -14.019], [-1.568, 1.826, -14.035], [-3.93, -2.264, -14.035], [-3.928, 0.456, -14.029], [-3.145, 1.819, -11.785], [-0.796, 3.18, -11.667], [-0.787, 0.445, -11.678], [-3.139, -0.904, -11.667], [-1.569, -0.901, -9.767], [-0.001, 1.814, -9.784], [-1.572, 4.54, -7.895], [-0.0, 1.815, -7.906], [-3.145, 1.815, -7.84], [-4.664, 2.691, -7.316], [-1.627, 2.693, -7.318], [-3.145, 0.062, -7.318], [-3.146, -0.014, -5.421], [-0.012, 0.008, -5.421], [-1.561, 2.73, -5.422], [-4.718, -0.908, -4.756], [-1.573, 4.54, -4.757], [-3.146, 1.816, -4.778], [-4.718, -0.908, -2.798], [-1.573, 4.54, -2.798], [-3.145, 1.816, -2.798], [-3.145, 0.0, -2.226], [0.0, 0.0, -2.226], [-1.573, 2.724, -2.226], [-3.145, 0.0, -0.334], [0.0, 0.0, -0.334], [-1.573, 2.724, -0.334], [-4.718, -0.908, 0.334], [-1.573, 4.54, 0.334], [-3.145, 1.816, 0.334], [-4.718, -0.908, 2.3], [-1.573, 4.54, 2.3], [-3.145, 1.816, 2.3], [-3.145, 0.0, 2.872], [0.0, 0.0, 2.872], [-1.573, 2.724, 2.872], [-3.145, -0.0, 4.769], [-0.0, -0.001, 4.762], [-1.573, 2.724, 4.772], [-4.716, -0.914, 5.427], [-1.569, 4.544, 5.427], [-3.151, 1.817, 5.427], [-3.155, 1.816, 7.391], [-1.566, -0.902, 7.391], [-4.715, -0.919, 7.391], [-1.572, 2.722, 7.935], [-3.145, -0.002, 7.953], [0.0, -0.002, 7.999], [-1.572, 2.72, 9.807], [-3.144, -0.004, 9.843], [-4.717, -2.727, 9.936], [-1.6, 4.508, 10.554], [-3.107, 1.802, 10.552], [-0.008, 1.851, 10.552], [-2.268, 4.109, 12.944], [-2.464, 1.417, 12.953], [-0.033, 2.595, 12.956], [-0.019, -0.019, 13.106], [-3.97, 1.325, 15.305], [-1.591, 0.021, 15.3], [-3.908, -1.393, 15.298], [-1.584, 2.711, 15.299], [-3.153, -0.007, 17.557], [-3.158, 2.722, 17.579], [-0.798, 1.357, 17.569], [-0.794, 4.08, 17.568], [0.006, 5.452, 19.856], [0.009, 2.723, 19.826], [-2.347, 4.095, 19.831], [-2.356, 1.369, 19.83]]}}, {"contact_face": "(100)", "contact_strains_percent": [-1.1, -4.8], "area_angstrom2": 42.8, "formula": "Al20Ga26N45Pt33Zn13", "electron_barrier_eV": 2.34, "hole_barrier_eV": 1.84, "interface_energy_J_per_m2": 1.14, "rough_electron_barrier_at_the_opposite_face_eV": 2.52, "k_mesh": [6, 4, 1], "largest_force_eV_per_angstrom": 0.114, "relaxation_settled": true, "thickest_mixed_layer_angstrom": 0.2, "contact_atoms": 46, "contact_atoms_over_3.6_angstrom_from_the_semiconductors": 32, "structure_from_the_learned_potential": {"lattice_angstrom": [[0.0, 5.448, 0.0], [-7.864, -2.724, 0.0], [2.612, -1.355, 39.564]], "species": ["Pt", "Pt", "Pt", "Pt", "Pt", "Pt", "Zn", "Zn", "Pt", "Zn", "Zn", "N", "N", "N", "N", "N", "Ga", "Ga", "Ga", "Ga", "Ga", "N", "N", "N", "N", "N", "Al", "Al", "Al", "Al", "Al", "N", "N", "N", "N", "N", "Ga", "Ga", "Ga", "Ga", "Ga", "N", "N", "N", "N", "N", "Al", "Al", "Al", "Al", "Al", "N", "N", "N", "N", "N", "Ga", "Ga", "Ga", "Ga", "Ga", "N", "N", "N", "N", "N", "Al", "Al", "Al", "Al", "Al", "N", "N", "N", "N", "N", "Ga", "Ga", "Ga", "Ga", "Ga", "N", "N", "N", "N", "N", "Al", "Al", "Al", "Al", "Al", "N", "N", "N", "N", "N", "Ga", "Ga", "Ga", "Ga", "Ga", "Pt", "Pt", "Pt", "Ga", "Pt", "Pt", "Pt", "Pt", "Pt", "Zn", "Zn", "Zn", "Pt", "Pt", "Pt", "Pt", "Pt", "Pt", "Zn", "Zn", "Zn", "Pt", "Pt", "Pt", "Pt", "Pt", "Pt", "Pt", "Pt", "Pt", "Zn", "Zn", "Zn", "Pt", "Pt", "Pt"], "cartesian_positions_angstrom": [[-7.21, -1.35, -14.501], [-7.207, 1.373, -14.482], [-4.576, 1.357, -14.425], [-4.577, -1.344, -14.438], [-1.961, 4.108, -14.31], [-1.957, 1.36, -14.301], [-3.303, -0.0, -12.497], [-0.262, 0.027, -12.498], [-6.083, -0.011, -12.457], [-1.094, 2.747, -12.396], [-4.948, 2.747, -12.37], [-3.144, -0.004, -10.537], [-0.023, 0.0, -10.543], [-1.543, 2.724, -10.502], [-4.73, 2.725, -10.471], [-6.29, -0.006, -10.436], [-3.134, 1.813, -9.897], [-1.58, 4.539, -9.866], [-6.318, 1.833, -9.855], [-4.69, -0.909, -9.838], [-0.006, 1.79, -9.833], [-3.142, 1.816, -7.917], [-1.575, 4.541, -7.9], [-6.3, 1.816, -7.891], [-4.713, -0.907, -7.881], [0.002, 1.808, -7.879], [-4.716, 2.719, -7.329], [-1.576, 2.724, -7.327], [-3.142, 0.006, -7.322], [-6.289, -0.001, -7.315], [-0.004, -0.005, -7.309], [-6.292, 0.0, -5.422], [-3.144, 0.002, -5.427], [-4.718, 2.723, -5.431], [-0.003, -0.001, -5.42], [-1.576, 2.724, -5.431], [-7.866, -0.907, -4.762], [-4.718, -0.908, -4.764], [-6.29, 1.817, -4.761], [-1.575, 4.539, -4.76], [-3.146, 1.817, -4.762], [-7.864, -0.908, -2.798], [-4.718, -0.908, -2.798], [-6.291, 1.816, -2.798], [-1.573, 4.54, -2.798], [-3.145, 1.816, -2.798], [-6.291, 0.0, -2.226], [-3.145, 0.0, -2.226], [-4.718, 2.724, -2.226], [0.0, 0.0, -2.226], [-1.573, 2.724, -2.226], [-6.291, 0.0, -0.334], [-3.145, 0.0, -0.334], [-4.718, 2.724, -0.334], [0.0, 0.0, -0.334], [-1.573, 2.724, -0.334], [-7.864, -0.908, 0.334], [-4.718, -0.908, 0.334], [-6.291, 1.816, 0.334], [-1.573, 4.54, 0.334], [-3.145, 1.816, 0.334], [-7.864, -0.908, 2.3], [-4.718, -0.908, 2.3], [-6.291, 1.816, 2.3], [-1.573, 4.54, 2.3], [-3.145, 1.816, 2.3], [-6.291, 0.0, 2.872], [-3.145, 0.0, 2.872], [-4.718, 2.724, 2.872], [0.0, 0.0, 2.872], [-1.573, 2.724, 2.872], [-6.289, 0.002, 4.768], [-3.15, 0.002, 4.77], [-4.719, 2.726, 4.767], [0.001, -0.0, 4.765], [-1.577, 2.724, 4.766], [-7.863, -0.906, 5.421], [-4.72, -0.91, 5.436], [-6.289, 1.819, 5.432], [-1.574, 4.542, 5.424], [-3.15, 1.819, 5.434], [-7.86, -0.905, 7.379], [-1.573, 4.543, 7.386], [-6.287, 1.82, 7.398], [-3.15, 1.819, 7.405], [-4.72, -0.914, 7.408], [-1.564, 2.726, 7.948], [-0.001, 0.008, 7.95], [-3.144, -0.001, 7.959], [-6.296, 0.005, 7.961], [-4.722, 2.72, 7.994], [-0.015, 0.012, 9.84], [-1.545, 2.728, 9.842], [-6.298, 0.011, 9.855], [-3.144, 0.003, 9.862], [-4.724, 2.716, 9.926], [-4.728, -0.875, 10.535], [-3.104, 1.812, 10.531], [-1.565, 4.531, 10.531], [-6.349, 1.812, 10.589], [-7.852, -0.911, 10.597], [-7.012, -2.183, 12.813], [-2.197, 2.255, 12.858], [-7.422, 0.539, 12.861], [-4.591, 2.708, 12.987], [-4.724, -0.148, 12.96], [-1.804, -0.426, 12.968], [-5.837, 1.583, 14.937], [-3.304, 3.869, 14.981], [-0.653, 1.407, 14.974], [-3.257, 1.098, 14.979], [-5.941, -1.144, 15.061], [-0.627, 4.116, 15.08], [-4.582, -0.002, 16.999], [-1.979, 2.656, 17.044], [-7.173, 2.83, 17.041], [-7.228, 0.108, 17.034], [-4.575, 2.714, 17.085], [-1.933, -0.064, 17.023], [-5.889, -1.311, 19.058], [-3.269, 1.326, 19.056], [-0.646, 4.11, 19.065], [-5.902, 1.392, 19.068], [-3.259, 4.069, 19.06], [-0.645, 1.382, 19.076], [-4.581, 0.011, 21.064], [-1.954, 2.72, 21.093], [-7.194, 2.751, 21.116], [-7.205, 0.021, 21.111], [-4.579, 2.729, 21.074], [-1.947, 0.005, 21.079], [-5.903, -1.342, 23.143], [-3.263, 1.373, 23.12], [-0.634, 4.103, 23.144], [-5.893, 1.373, 23.109], [-3.258, 4.106, 23.051], [-0.637, 1.373, 23.153]]}, "structure_relaxed_in_r2scan": {"lattice_angstrom": [[0.0, 5.448, 0.0], [-7.864, -2.724, 0.0], [2.631, -1.358, 39.54]], "species": ["Pt", "Pt", "Pt", "Pt", "Pt", "Pt", "Zn", "Zn", "Pt", "Zn", "Zn", "N", "N", "N", "N", "N", "Ga", "Ga", "Ga", "Ga", "Ga", "N", "N", "N", "N", "N", "Al", "Al", "Al", "Al", "Al", "N", "N", "N", "N", "N", "Ga", "Ga", "Ga", "Ga", "Ga", "N", "N", "N", "N", "N", "Al", "Al", "Al", "Al", "Al", "N", "N", "N", "N", "N", "Ga", "Ga", "Ga", "Ga", "Ga", "N", "N", "N", "N", "N", "Al", "Al", "Al", "Al", "Al", "N", "N", "N", "N", "N", "Ga", "Ga", "Ga", "Ga", "Ga", "N", "N", "N", "N", "N", "Al", "Al", "Al", "Al", "Al", "N", "N", "N", "N", "N", "Ga", "Ga", "Ga", "Ga", "Ga", "Pt", "Pt", "Pt", "Ga", "Pt", "Pt", "Pt", "Pt", "Pt", "Zn", "Zn", "Zn", "Pt", "Pt", "Pt", "Pt", "Pt", "Pt", "Zn", "Zn", "Zn", "Pt", "Pt", "Pt", "Pt", "Pt", "Pt", "Pt", "Pt", "Pt", "Zn", "Zn", "Zn", "Pt", "Pt", "Pt"], "cartesian_positions_angstrom": [[-7.226, -1.337, -14.513], [-7.223, 1.367, -14.457], [-4.593, 1.357, -14.415], [-4.596, -1.33, -14.452], [-1.986, 4.101, -14.256], [-1.978, 1.356, -14.234], [-3.345, 0.001, -12.492], [-0.295, 0.042, -12.503], [-6.084, -0.038, -12.438], [-1.012, 2.755, -12.393], [-4.869, 2.769, -12.378], [-3.148, -0.007, -10.535], [-0.021, 0.002, -10.55], [-1.535, 2.722, -10.505], [-4.726, 2.726, -10.471], [-6.292, -0.007, -10.4], [-3.127, 1.812, -9.909], [-1.578, 4.537, -9.877], [-6.318, 1.83, -9.863], [-4.696, -0.907, -9.834], [-0.002, 1.788, -9.826], [-3.142, 1.814, -7.917], [-1.573, 4.54, -7.9], [-6.3, 1.821, -7.887], [-4.71, -0.909, -7.873], [-0.001, 1.806, -7.868], [-4.714, 2.719, -7.328], [-1.578, 2.723, -7.326], [-3.14, 0.004, -7.322], [-6.289, 0.0, -7.319], [-0.004, -0.006, -7.307], [-6.29, -0.0, -5.421], [-3.143, 0.002, -5.424], [-4.716, 2.72, -5.427], [-0.002, -0.003, -5.414], [-1.575, 2.724, -5.426], [-7.865, -0.908, -4.764], [-4.717, -0.91, -4.766], [-6.289, 1.815, -4.762], [-1.575, 4.538, -4.76], [-3.145, 1.816, -4.762], [-7.864, -0.908, -2.798], [-4.718, -0.908, -2.798], [-6.291, 1.816, -2.798], [-1.573, 4.54, -2.798], [-3.145, 1.816, -2.798], [-6.291, 0.0, -2.226], [-3.145, 0.0, -2.226], [-4.718, 2.724, -2.226], [0.0, 0.0, -2.226], [-1.573, 2.724, -2.226], [-6.291, 0.0, -0.334], [-3.145, 0.0, -0.334], [-4.718, 2.724, -0.334], [0.0, 0.0, -0.334], [-1.573, 2.724, -0.334], [-7.864, -0.908, 0.334], [-4.718, -0.908, 0.334], [-6.291, 1.816, 0.334], [-1.573, 4.54, 0.334], [-3.145, 1.816, 0.334], [-7.864, -0.908, 2.3], [-4.718, -0.908, 2.3], [-6.291, 1.816, 2.3], [-1.573, 4.54, 2.3], [-3.145, 1.816, 2.3], [-6.291, 0.0, 2.872], [-3.145, 0.0, 2.872], [-4.718, 2.724, 2.872], [0.0, 0.0, 2.872], [-1.573, 2.724, 2.872], [-6.29, 0.006, 4.766], [-3.151, 0.006, 4.768], [-4.72, 2.729, 4.765], [-0.001, 0.003, 4.764], [-1.578, 2.727, 4.765], [-7.865, -0.903, 5.422], [-4.722, -0.907, 5.437], [-6.291, 1.822, 5.432], [-1.576, 4.546, 5.426], [-3.152, 1.822, 5.436], [-7.866, -0.896, 7.375], [-1.58, 4.552, 7.383], [-6.294, 1.831, 7.393], [-3.154, 1.829, 7.402], [-4.728, -0.904, 7.402], [-1.568, 2.734, 7.956], [-0.007, 0.018, 7.957], [-3.154, 0.008, 7.965], [-6.304, 0.016, 7.967], [-4.73, 2.732, 8.001], [-0.031, 0.029, 9.841], [-1.547, 2.744, 9.844], [-6.309, 0.032, 9.852], [-3.16, 0.018, 9.859], [-4.738, 2.736, 9.919], [-4.746, -0.859, 10.568], [-3.121, 1.831, 10.538], [-1.584, 4.552, 10.532], [-6.359, 1.832, 10.61], [-7.853, -0.896, 10.623], [-6.99, -2.242, 12.813], [-2.182, 2.274, 12.835], [-7.41, 0.483, 12.874], [-4.576, 2.668, 13.02], [-4.739, -0.203, 12.996], [-1.779, -0.421, 12.979], [-5.827, 1.506, 14.926], [-3.28, 3.893, 14.965], [-0.649, 1.405, 14.941], [-3.239, 1.124, 14.994], [-5.934, -1.248, 15.103], [-0.618, 4.102, 15.125], [-4.569, -0.021, 16.989], [-1.955, 2.707, 17.055], [-7.19, 2.768, 17.038], [-7.198, 0.044, 17.038], [-4.573, 2.699, 17.073], [-1.946, -0.005, 17.036], [-5.885, -1.369, 19.052], [-3.263, 1.367, 19.044], [-0.642, 4.101, 19.061], [-5.899, 1.334, 19.056], [-3.26, 4.108, 19.056], [-0.635, 1.379, 19.07], [-4.578, 0.009, 21.063], [-1.942, 2.731, 21.082], [-7.192, 2.724, 21.098], [-7.192, -0.006, 21.116], [-4.574, 2.72, 21.039], [-1.945, 0.028, 21.066], [-5.892, -1.361, 23.102], [-3.261, 1.385, 23.084], [-0.632, 4.095, 23.092], [-5.899, 1.359, 23.13], [-3.25, 4.122, 23.031], [-0.619, 1.358, 23.179]]}}], "notes_on_the_results": {"notes": ["the search could add or remove atoms at the chemical potentials given, as if from a reservoir, and the interface energy includes what that gained; had the two crystals been their only source, with pure elements left over or the alloy's proportions shifted, the same cells would give 1.33 J/m², or less if those elements reacted in turn"]}, "run_times": ["structure search with the learned potential PET-MAD, 2 runs (74 to 137 atoms): 452 to 633 s each on 16 vCPUs (AMD EPYC, Intel Xeon).", "r²SCAN relaxation in our DFT code, 2 runs (74 to 137 atoms): 120 to 168 s each on 16 vCPUs (AMD EPYC).", "r²SCAN single point in our DFT code (74 atoms): 209 s on 16 vCPUs (AMD EPYC).", "r²SCAN single point in our DFT code (137 atoms): 222 s on 16 vCPUs (AMD EPYC)."]}